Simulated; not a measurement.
{"formula": "Sr2CrTaO6", "space_group": "Fm-3m", "property": "electric field gradients and quadrupole couplings", "method": {"name": "r²SCAN+U (U = 1 eV on Cr)", "program": "dft", "known_error": "In our tests on 74 crystals, none a known magnet or with a U, 83 quadrupole couplings lay typically 10% from the measured ones, but small ones can be far off, and in four salts with nearly degenerate d orbitals Fe's Mössbauer splittings were mostly 1.6 to 3 times too large."}, "notes": ["The gradients are for atoms at rest. Vzz is the tensor's principal value of largest size. A coupling is the size of eQVzz/h, for the isotope's tabulated quadrupole moment Q (Stone, IAEA, INDC(NDS)-0833, 2021).", "Spin–orbit coupling is left out, which can move the gradients at and beside Ta. In our tests it moved some heavy elements' by next to nothing, and Bi's in Bi₂Se₃ by over half.", "The gradients are those of the magnetic state, whose order, uneven filling of the orbitals or slight distortion can give a site a gradient or an asymmetry that the structure's symmetry forbids. Where it makes a site's atoms differ, the largest is given. An NQR line leaves out the hyperfine field of that order, which would split it.", "The remaining notes are on the crystal's structure and ground state.", "In our tests on oxides, the gap in r²SCAN with a U missed measured ones by 0.5 eV on average, and was about as often too wide as too narrow.", "r²SCAN+U can choose the wrong magnetic order, or give one to a crystal that really has none."], "structure": {"cell": {"a": 7.895}, "sites": [["Sr", "8c", 0.25, 0.25, 0.25], ["Cr", "4a", 0, 0, 0], ["Ta", "4b", 0.5, 0.5, 0.5], ["O", "24e", 0.25, 0, 0]], "relaxed_in": "r²SCAN+U (U = 1 eV on Cr)", "starting_structure": "a calculated one from the Materials Project"}, "values": {"sites": {"Sr": {"Vzz_1e21_V_per_m2": -0.006, "asymmetry": 0.0, "isotope": "87Sr", "quadrupole_coupling_size_MHz": 0.043, "highest_NQR_line_MHz": 0.007}, "Cr": {"Vzz_1e21_V_per_m2": 0.049, "asymmetry": 0.0, "isotope": "53Cr", "quadrupole_coupling_size_MHz": 0.178, "highest_NQR_line_MHz": 0.089}, "Ta": {"Vzz_1e21_V_per_m2": -0.09, "asymmetry": 0.0, "isotope": "181Ta", "quadrupole_coupling_size_MHz": 6.91, "highest_NQR_line_MHz": 1.48}, "O": {"Vzz_1e21_V_per_m2": 2.95, "asymmetry": 0.03, "Vzz_axis": "along ⟨100⟩ (along its bonds to Cr and Ta)", "isotope": "17O", "quadrupole_coupling_size_MHz": 1.82, "highest_NQR_line_MHz": 0.547}}}, "ground_state": {"method": "r²SCAN+U", "program": "dft", "energy_above_hull_meV_per_atom": 0, "magnetic_order": "antiferromagnetic"}, "notes_on_the_results": {"notes": ["By Löwdin's projections, O's p orbital along the axis of Vzz holds 1.61 electrons, and the two across it 1.70 each on average. These counts move charge from anions to cations, so they compare only between sites with like neighbours, and to about 0.03 electron. So small an imbalance says little about the gradient."]}, "run_times": {"this_property": ["r²SCAN+U single point with electric field gradients (20 atoms, 216 k-points, spin-polarised): 14 s on 16 vCPUs (AMD EPYC).", "r²SCAN+U single point (20 atoms, 216 k-points, spin-polarised): 23 s on 16 vCPUs (Intel Xeon).", "Together these used 9.9 vCPU-minutes."]}}